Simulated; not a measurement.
{"series": "Binding of C₂H₃O₂⁻, to give Cu(II) with n × acetate, at a net charge of +2 − n", "what_changes": "the number of ligands, n", "about": "These values are gathered from the members' own records, and the series may have further members that aren't given here. A pair of members is compared in the methods that have both. The methods disagree on it if two put it in opposite orders, each by more than any stated margin, and it's otherwise too close to tell if one is within that margin. Signs are counted likewise. A percentage is null where the mean size is within the margin. Agreement between methods doesn't show that they're right.", "quantities": [{"quantity": "log₁₀ K of binding, with 12 outer waters", "methods_and_checks": ["Single points in def2-TZVPD and SMD water, with any CCSD(T) in a local approximation (DLPNO) and near its basis limit, on B3LYP-D4's structures and vibrations of the lowest forms that a learned potential proposed, at 25 °C. Any CCSD(T) has ωB97M-V's outer waters. All methods share their arrangements, which scatter by about 6 kJ/mol a solute, so small differences between members may be chance. Against 553 binding constants that were measured, or follow from measured constants, ωB97M-V's values with 12 outer waters were 2.5 powers of ten off on average (50% of their mean size), with a mean error of +1.8. The other methods' average misses were: PBE0-D3(BJ) 3.3, r²SCAN-D4 2.9, CCSD(T) 2.5 (on 131). Between like-charged cases that differ only in the ion or the ligand, the 2741 changes were off by 67% of their measured mean size, and 92% of the 1754 of a power of ten or more had the right sign. Within one oxidation state, the 2708 changes were off by 67% of their measured mean size, and 92% of the 1736 of a power of ten or more had the right sign. The check of ωB97M-V, whose marks were 2 powers of ten, 50% and 85%, was missed."], "members": [{"member": "n = 1", "note": "[Cu(H₂O)₆]²⁺ + C₂H₃O₂⁻ ⇌ [Cu(C₂H₃O₂)(H₂O)₅]⁺ + H₂O.", "ωB97M-V": 2.7, "PBE0-D3(BJ)": 3.8, "r²SCAN-D4": 3.4}, {"member": "n = 2", "note": "[Cu(C₂H₃O₂)(H₂O)₅]⁺ + C₂H₃O₂⁻ ⇌ [Cu(C₂H₃O₂)₂(H₂O)₃] + 2 H₂O.", "ωB97M-V": 2.3, "PBE0-D3(BJ)": 2.9, "r²SCAN-D4": 3.0}, {"member": "n = 3", "note": "[Cu(C₂H₃O₂)₂(H₂O)₃] + C₂H₃O₂⁻ ⇌ [Cu(C₂H₃O₂)₃(H₂O)₂]⁻ + H₂O.", "ωB97M-V": 2.6, "PBE0-D3(BJ)": 2.3, "r²SCAN-D4": 2.0}], "agreement": {"margin": 0.5, "all methods": {"on_each_member's_sign": {"agree": 3, "disagree": 0}, "on_each_pair's_order": {"agree": 0, "disagree": 0, "too_close_to_tell": 3}}, "PBE0-D3(BJ) against ωB97M-V": {"on_each_member's_sign": {"agree": 3, "disagree": 0}, "on_each_pair's_order": {"agree": 0, "disagree": 0, "too_close_to_tell": 3}, "mean_difference": 0.467, "mean_absolute_difference_as_percent_of_the_mean_size": 26.3, "mean_absolute_difference_in_changes_between_members_as_percent_of_their_mean_size": null}, "r²SCAN-D4 against ωB97M-V": {"on_each_member's_sign": {"agree": 3, "disagree": 0}, "on_each_pair's_order": {"agree": 0, "disagree": 0, "too_close_to_tell": 3}, "mean_difference": 0.267, "mean_absolute_difference_as_percent_of_the_mean_size": 26.3, "mean_absolute_difference_in_changes_between_members_as_percent_of_their_mean_size": null}}}, {"quantity": "log₁₀ K of binding, with no outer waters", "methods_and_checks": ["Single points in def2-TZVPD and SMD water, with any CCSD(T) in a local approximation (DLPNO) and near its basis limit, on B3LYP-D4's structures and vibrations of the lowest forms that a learned potential proposed, at 25 °C. Each species' form was chosen by ωB97M-V, allowing for outer waters, and so needn't be its lowest without them, or in another method. Against 553 binding constants that were measured, or follow from measured constants, ωB97M-V's values with no outer waters were 9.3 powers of ten off on average (185% of their mean size), with a mean error of +9.3. The other methods' average misses were: PBE0-D3(BJ) 10.0, r²SCAN-D4 10.1, LC-ωPBE-D3(BJ) 10.4, CCSD(T) 9.1 (on 188). Between like-charged cases that differ only in the ion or the ligand, the 2741 changes were off by 121% of their measured mean size, and 93% of the 1754 of a power of ten or more had the right sign. Within one oxidation state, the 2708 changes were off by 120% of their measured mean size, and 93% of the 1736 of a power of ten or more had the right sign. The check of ωB97M-V, whose marks were 2 powers of ten, 50% and 85%, was missed."], "members": [{"member": "n = 1", "note": "[Cu(H₂O)₆]²⁺ + C₂H₃O₂⁻ ⇌ [Cu(C₂H₃O₂)(H₂O)₅]⁺ + H₂O.", "ωB97M-V": 10.2, "PBE0-D3(BJ)": 10.9, "r²SCAN-D4": 12.2, "LC-ωPBE-D3(BJ)": 10.6}, {"member": "n = 2", "note": "[Cu(C₂H₃O₂)(H₂O)₅]⁺ + C₂H₃O₂⁻ ⇌ [Cu(C₂H₃O₂)₂(H₂O)₃] + 2 H₂O.", "ωB97M-V": 7.5, "PBE0-D3(BJ)": 8.6, "r²SCAN-D4": 9.1, "LC-ωPBE-D3(BJ)": 8.7}, {"member": "n = 3", "note": "[Cu(C₂H₃O₂)₂(H₂O)₃] + C₂H₃O₂⁻ ⇌ [Cu(C₂H₃O₂)₃(H₂O)₂]⁻ + H₂O.", "ωB97M-V": 4.0, "PBE0-D3(BJ)": 3.9, "r²SCAN-D4": 4.8, "LC-ωPBE-D3(BJ)": 3.8}], "agreement": {"margin": 0.5, "all methods": {"on_each_member's_sign": {"agree": 3, "disagree": 0}, "on_each_pair's_order": {"agree": 3, "disagree": 0}}, "PBE0-D3(BJ) against ωB97M-V": {"on_each_member's_sign": {"agree": 3, "disagree": 0}, "on_each_pair's_order": {"agree": 3, "disagree": 0}, "mean_difference": 0.567, "mean_absolute_difference_as_percent_of_the_mean_size": 8.8, "mean_absolute_difference_in_changes_between_members_as_percent_of_their_mean_size": 19.4}, "r²SCAN-D4 against ωB97M-V": {"on_each_member's_sign": {"agree": 3, "disagree": 0}, "on_each_pair's_order": {"agree": 3, "disagree": 0}, "mean_difference": 1.47, "mean_absolute_difference_as_percent_of_the_mean_size": 20.3, "mean_absolute_difference_in_changes_between_members_as_percent_of_their_mean_size": 19.4}, "LC-ωPBE-D3(BJ) against ωB97M-V": {"on_each_member's_sign": {"agree": 3, "disagree": 0}, "on_each_pair's_order": {"agree": 3, "disagree": 0}, "mean_difference": 0.467, "mean_absolute_difference_as_percent_of_the_mean_size": 8.3, "mean_absolute_difference_in_changes_between_members_as_percent_of_their_mean_size": 22.6}}}, {"quantity": "the product's shortest bond from the centre to that ligand, in Å", "methods_and_checks": ["B3LYP-D4 in C-PCM water, with no outer waters. Each species' form was chosen by ωB97M-V, allowing for outer waters, and so needn't be its lowest without them, or in another method."], "members": [{"member": "n = 1", "note": "In [Cu(C₂H₃O₂)(H₂O)₅]⁺.", "B3LYP-D4": 1.958}, {"member": "n = 2", "note": "In [Cu(C₂H₃O₂)₂(H₂O)₃].", "B3LYP-D4": 1.968}, {"member": "n = 3", "note": "In [Cu(C₂H₃O₂)₃(H₂O)₂]⁻.", "B3LYP-D4": 1.987}]}]}